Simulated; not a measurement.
{"formula": "NiWO4", "space_group": "C2/m", "property": "relaxed structure and formation energy", "method": {"name": "r²SCAN+U (U = 2.4 eV on Ni and 3 eV on W)", "program": "dft", "known_error": "On oxides and halides with a U in our tests, it missed measured formation enthalpies by 0.03 eV per atom and volumes by 1% on average. Its competing phases and elements may have used any of our builds. Put on one zero, their energies agreed within 0.13 meV per atom in nine of ten, but about one magnetic run in fifty ended in another state."}, "notes": ["A learned potential took the relaxation's first steps, and DFT finished it. No distortion of lower symmetry was looked for, except any that an order of spins or orbitals brings, so the crystal may be unstable against one.", "The values with spin–orbit coupling rest on a further run, with no atom moved and the spins started along c. All the others leave it out.", "The hull is built from a list of measured and predicted phases of these elements, in the same method. Most of those were relaxed by a learned potential and then loosely by DFT, which in a few left the potential's cell as it was.", "The energies of the metals with a U, and of O₂, F₂ and Cl₂, each have a shift that is fitted to measured formation enthalpies.", "A label such as Ni1 counts that element's sites, in the structure's order.", "The formation energy is relative to Ni's fitted energy, W's fitted energy and O₂'s fitted energy.", "The formation energy isn't corrected for spin–orbit coupling.", "In our tests on oxides of divalent Mn or Ni, the gap in r²SCAN with a U was mostly too narrow, by up to 1.8 eV.", "r²SCAN+U can choose the wrong magnetic order, or give one to a crystal that really has none."], "caution": "Some of these results are doubtful; see the notes after them.", "structure": {"cell": {"a": 9.634, "b": 8.781, "c": 7.724, "beta": 114.43}, "sites": [["Ni", "4g", 0, 0.1876, 0], ["Ni", "4i", 0.1873, 0, 0.3429], ["W", "4h", 0, 0.2152, 0.5], ["W", "4i", 0.2159, 0, 0.8631], ["O", "4i", 0.1516, 0, 0.0627], ["O", "4i", 0.1501, 0, 0.5866], ["O", "8j", 0.0049, 0.1503, 0.7392], ["O", "8j", 0.1564, 0.3369, 0.5768], ["O", "8j", 0.162, 0.3439, 0.0794]], "relaxed_in": "r²SCAN+U (U = 2.4 eV on Ni and 3 eV on W)", "before_relaxation": {"source": "a guess, made by putting other elements into another crystal's structure, and relaxing or resizing it with learned potentials", "space_group": "C2/m", "cell": {"a": 9.597, "b": 8.747, "c": 7.721, "beta": 114.36}, "sites": [["Ni", "4g", 0, 0.1873, 0], ["Ni", "4i", 0.1859, 0, 0.3415], ["W", "4h", 0, 0.2159, 0.5], ["W", "4i", 0.2158, 0, 0.864], ["O", "4i", 0.1489, 0, 0.0626], ["O", "4i", 0.1512, 0, 0.5867], ["O", "8j", 0.0025, 0.1498, 0.7391], ["O", "8j", 0.1577, 0.3385, 0.5824], ["O", "8j", 0.1603, 0.3428, 0.0756]]}}, "values": {"formation_energy_eV_per_atom": -1.904, "energy_above_hull_meV_per_atom": 35, "band_gap_eV": 3.72, "gap_is_direct": false, "least_direct_gap_eV": 3.98, "density_g_per_cm3": 6.84, "volume_Å3_per_atom": 12.39, "magnetic_order": "ferromagnetic", "kind_of_order_is_decided_in_this_method": false, "net_moment_μB_per_formula_unit": 2.0, "band_gap_with_spin_orbit_eV": 3.66, "dimensions_of_bonding": 3, "is_polar": false, "nearest_neighbours_Å": {"W–O": 1.74, "Ni–O": 1.98}, "neighbours": {"Ni1 and Ni2": "6 O at 1.98 to 2.14 Å [NiO₆ octahedron, angles 76 to 98°]", "W1 and W2": "6 O (4 at 1.74 to 1.96 and 2 at 2.28 to 2.30 Å) [WO₆ octahedron, uneven bonds, angles 70 to 104°]", "O1": "1 W at 1.88 Å and 3 Ni (1 at 2.05 and 2 at 2.12 Å)", "O2": "3 W (1 at 1.96 and 2 at 2.30 Å) and 1 Ni at 2.06 Å", "O3": "2 W at 1.92 and 2.28 Å and 2 Ni at 2.06 and 2.14 Å", "O4 and O5": "1 W at 1.74 Å and 1 Ni at 1.98 Å (W–O–Ni 172°)"}, "shortest_distances_of_other_pairs_Å": {"Ni–Ni": 3.01, "Ni–W": 3.16, "W–W": 3.31}, "lowest_mixture_of_other_formulas": [{"formula": "WO3", "space_group": "Pbcn", "share_of_atoms": 0.667, "formation_energy_eV_per_atom": -2.2, "structure_is_from": "the Materials Project"}, {"formula": "NiO", "space_group": "Fm-3m", "share_of_atoms": 0.333, "formation_energy_eV_per_atom": -1.234, "structure_is_from": "the Materials Project"}], "energy_above_that_mixture_meV_per_atom": -27}, "measured": ["Measured on NiWO4 (wolframite, P2/c): band gap 2.97 eV.", "Measured on NiWO4 (monoclinic wolframite, P2/c): band gap 3.0 eV (powder, 300 K, optical absorption).", "Measured on NiWO4 (monoclinic, P2/c): formation enthalpy -1128.8 kJ/mol (298 K).", "Measured on NiWO4 (P2/c): formation enthalpy -1128 kJ/mol (298 K).", "Measured on NiWO4 (P2/c): optical gap 3.0 eV (from a Tauc plot that assumes an indirect gap, at room temperature, by optical absorption, on a platelet of compacted powder).", "Measured on NiWO4 (P2/c): smallest direct gap 3.0 eV (nanostructure, UV-Vis-NIR absorbance).", "Measured on NiWO4 (P2/c): volume 10.65 Å³/atom (diffraction)."], "notes_on_the_results": {"notes": ["Through its 6 O, Ni1 shares edges with 3 Ni and 2 W, and corners with 4 W. Through its 6 O, Ni2 shares edges with 2 Ni and 3 W, and corners with 4 W. Through its 6 O, W1 shares edges with 2 Ni and 3 W, and corners with 4 Ni. Through its 6 O, W2 shares edges with 3 Ni and 2 W, and corners with 4 Ni.", "The crystal lies 35 meV per atom above another structure of this formula, a measured one (COD 8103678) in space group P2/c. That structure has a formation energy of −1.940 eV per atom and 10.7 Å³ per atom, and is listed with 12 atoms in its primitive cell. On its own mesh of k-points, that structure's gap is 3.2 eV in r²SCAN+U (a full calculation may find another magnetic order, and a gap that differs by about 1 eV).", "The relaxed crystal is itself among the listed phases, one built by analogy with a form of NiMoO₄.", "The magnetic order is undecided, since the lowest states are too close to rank with confidence.", "The gap depends on the order: in r²SCAN+U and on the same k-points, another state, with opposed spins and no net moment, has a gap that is 0.25 eV wider.", "Occupations of the d shells' natural orbitals, out of 1 for each spin, with U = 2.4 eV on Ni and 3 eV on W: Ni1, majority 1.00 × 3, 0.99 × 2 and minority 0.99 × 3, 0.14, 0.13; Ni2, majority 1.00 × 3, 0.99 × 2 and minority 0.99 × 3, 0.13 × 2; W1, majority 0.39, 0.38, 0.37, 0.35 × 2 and minority 0.38, 0.37 × 2, 0.35, 0.33; W2, majority 0.39, 0.38, 0.37, 0.35, 0.34 and minority 0.38, 0.37 × 2, 0.35, 0.33.", "The band gap runs from the top of the valence bands at a point near k = (0.5, 0, −0.05) in the majority spin to the bottom of the conduction bands at the zone-boundary point k = (1, 0, −0.5) in the other. The least direct gap within one spin lies at a point near k = (0, 0.5, 0.5). Here k is in the reciprocal axes of the conventional cell."]}, "run_times": {"relaxation_and_ground_state": ["The learned potential PET-OMat, first guess at the structure, which DFT may not use (24 atoms): 20 s on 4 vCPUs (Intel Xeon).", "r²SCAN+U single point, 29 runs (spin-polarised): from 7 s (24 atoms, 40 k-points, light settings) to 4.6 min (96 atoms, 64 k-points) on 16 vCPUs (AMD EPYC), summing to 17 min.", "r²SCAN+U single point, 6 runs (24 atoms, 36 k-points, light settings): from 16 s to 35 s (spin-polarised) on 4 vCPUs (AMD EPYC), summing to 2.4 min.", "r²SCAN+U relaxation (24 atoms, 36 k-points, spin-polarised, 7 steps): 20 s on 16 vCPUs (AMD EPYC).", "r²SCAN+U single point with band energies, 4 runs (24 atoms, spin-polarised): from 12 s (18 k-points, bands at 20 k-points) to 58 s (256 k-points, bands at 91 k-points) on 16 vCPUs (AMD EPYC), summing to 2.6 min.", "r²SCAN+U+SOC single point with band energies (24 atoms, 18 k-points, bands at 20 k-points): 2.4 min on 16 vCPUs (AMD EPYC).", "Together these used 6.2 vCPU-hours."]}}